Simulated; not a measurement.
{"material": "AlN with Y on 16.7% of the cation sites, as a (0001) film at -3% biaxial strain", "wanted": "its permittivity, stiffness and piezoelectric constants", "series": ["AlN with 8 X on cation sites, in a cell of 48 formula units, as a film at -3% strain: the element X changes", "AlN with n Y on cation sites, in a cell of 48 formula units, as a film at -3% strain: the number n changes", "AlN with 8 Y on cation sites, in a cell of 48 formula units, as a film: the strain changes", "Wurtzites with 8 Y on cation sites, in a cell of 48 formula units, as a film at -3% strain: the host changes"], "method": "Plane-wave PAW DFT in our DFT code, at 0 K, in a neutral periodic cell of 48 formula units, Al40Y8N48, with a smooth cutoff centred at 570 eV (510 in HSE06). Structures were searched with the learned potential PET-MAD, and relaxed on the forces of r²SCAN+rVV10. The cations are in one fixed quasi-random arrangement. The film is a bulk cell with no surfaces, whose plane is held at this strain from the same composition's stress-free wurtzite phase (positive is tensile). Its height is free. Values in r²SCAN, PBEsol and LDA are each relaxed again in that functional, on its own lattice. Gaps are between the last filled and the first empty level on four k-points that include Γ, after a search for lower electronic states, and HSE06's are on the r²SCAN+rVV10 structures. Optical permittivities and Born charges are by perturbation theory, on k-points that our DFT code refines. The ions' harmonic response, the stiffness and the Berry phases are by finite differences on the k-point (¼, ¼, ¼).", "definitions": "Permittivities are relative and at fixed strain, stiffnesses are at fixed field, and piezoelectric constants are the proper ones. All are those of one domain, with no part from moving walls, hopping defects or a change of phase. Axis 3 is c, from a cation to the anion that it bonds along c, and the tensors are averaged about it. d33f = e33/C33 and e31f = e31 − e33·C13/C33 are a clamped film's, kt² = e33²/(e33² + ε₀·ε33·C33), and the sound speed is the longitudinal one at open circuit. Stiffnesses are the slopes of the stress in the strained state, and C13 is that of σ3. The effective polar frequency is that at which one vibration with all the Born charges' strength would give the ions' part of the permittivity. The shifts are means along axis 3, for a field or a strain along it, and linearity is tested only there. Coordinations are Hoppe's effective ones.", "known_errors": ["Mean errors of r²SCAN+rVV10 against measurements at room temperature, with marks that were set beforehand: undoped wurtzites' stiffness, 5% on 15 values (mark 10%); undoped wurtzites' piezoelectric constants, 17% on 6 values (mark 20%); undoped wurtzites' static permittivity, 8% on 5 values (mark 15%); AlScN's stiffness, 5% on 14 values (mark 10%) and 8% on 6 changes with doping (mark 50%); AlScN's piezoelectric constants e, 10% on 11 values (mark 20%) and 22% on 2 changes with doping (mark 50%); AlScN's piezoelectric constants d, 13% on 7 values (mark 30%); d33 in wurtzite alloys other than AlScN, 57% on 4 values (mark 30%), which misses; their gain in d33, 37% on 6 changes with doping (mark 50%); AlN alloys' coupling, 36% on 7 values (mark 30%) and 65% on 2 changes with doping (mark 50%), which misses; AlN alloys' sound speed, 6% on 5 values (mark 7%) and 20% on 3 changes with doping (mark 50%); AlN alloys' static permittivity, 19% on 8 values (mark 20%); wurtzites' optical permittivity, 12% on 11 values (mark 10%) and 37% on 5 changes with doping (mark 50%), which misses.", "For AlN and its alloys alone, the sizes were off by these amounts: static permittivity −35 to +15% (9 values); constants e −13 to +24% (14 values); constants d −22 to +28% (9 values); coupling −4 to +94% (7 values); stiffness −16 to +14% (19 values); optical permittivity −6 to −3% (3 values).", "Most alloys' measured values are films' or resonators', and laboratories differ by up to about half, so that error may not all be the method's. Strained films, GaN's piezoelectric constants and hosts other than AlN, GaN and ZnO weren't checked against measurements.", "Against denser k-meshes, in three alloys, the semilocal permittivities, stiffnesses and e33 moved by 0.2% at most, and the shears' e by under 2%.", "In 8 polar cells VASP, along our DFT code's patterns of shifts, differed on average by 12.6% in the ions' part of ε33, 1.2% in e33 and 0.3% in C33.", "In 12 nitride alloys, the standard deviation between two or three quasi-random arrangements was 0 to 8% in e33, 1 to 12% in d33f and 0 to 5% in ε33."], "phases": {"wurtzite": {"static_permittivity_33": {"r²SCAN+rVV10": 10.56, "r²SCAN": 10.61, "PBEsol": 11.19, "LDA": 10.95}, "static_permittivity_11": {"r²SCAN+rVV10": 8.95, "r²SCAN": 8.95, "PBEsol": 9.51, "LDA": 9.36}, "optical_permittivity_33": {"r²SCAN+rVV10": 4.89, "r²SCAN": 4.86, "PBEsol": 5.34, "LDA": 5.26}, "optical_permittivity_11": {"r²SCAN+rVV10": 4.7, "r²SCAN": 4.68, "PBEsol": 5.14, "LDA": 5.07}, "e33_C_per_m2": {"r²SCAN+rVV10": 1.16, "r²SCAN": 1.11, "PBEsol": 1.21, "LDA": 1.27}, "e31_C_per_m2": {"r²SCAN+rVV10": -0.84, "r²SCAN": -0.83, "PBEsol": -0.85, "LDA": -0.88}, "e15_C_per_m2": {"r²SCAN+rVV10": -0.67, "r²SCAN": -0.64, "PBEsol": -0.67, "LDA": -0.71}, "d33f_pm_per_V": {"r²SCAN+rVV10": 3.28, "r²SCAN": 3.16, "PBEsol": 3.68, "LDA": 3.7}, "e31f_C_per_m2": {"r²SCAN+rVV10": -1.26, "r²SCAN": -1.22, "PBEsol": -1.31, "LDA": -1.37}, "thickness_coupling_kt2_percent": {"r²SCAN+rVV10": 3.9, "r²SCAN": 3.6, "PBEsol": 4.3, "LDA": 4.6}, "C33_GPa": {"r²SCAN+rVV10": 352, "r²SCAN": 351, "PBEsol": 328, "LDA": 343}, "C11_GPa": {"r²SCAN+rVV10": 349, "r²SCAN": 349, "PBEsol": 326, "LDA": 339}, "C12_GPa": {"r²SCAN+rVV10": 169, "r²SCAN": 167, "PBEsol": 162, "LDA": 170}, "C13_GPa": {"r²SCAN+rVV10": 127, "r²SCAN": 125, "PBEsol": 125, "LDA": 132}, "C44_GPa": {"r²SCAN+rVV10": 78, "r²SCAN": 79, "PBEsol": 70, "LDA": 73}, "sound_speed_along_c_km_per_s": {"r²SCAN+rVV10": 9.73, "r²SCAN": 9.72, "PBEsol": 9.43, "LDA": 9.55}, "gap_eV": {"r²SCAN+rVV10": 3.94, "r²SCAN": 3.96, "PBEsol": 3.3, "LDA": 3.48, "HSE06": 4.7}, "lattice_constants_A": {"r²SCAN+rVV10": [3.127, 5.195], "r²SCAN": [3.131, 5.202], "PBEsol": [3.133, 5.201], "LDA": [3.109, 5.16]}, "what_explains_them_in_r²SCAN+rVV10": {"c_over_a": 1.661, "mean_u": 0.3758, "least_and_most_buckling_of_a_column_A": [0.29, 0.77], "volume_per_cation_site_A3": 22.0, "density_g_per_cm3": 3.873, "by_element": {"Al": {"coordination": 4.0, "bond_A": 1.882, "bader_charge_e": 2.49, "born_charge_11_33_e": [2.56, 2.68], "shift_against_N_pm_per_MV_per_cm": 0.22, "shift_against_N_pm_per_percent_of_strain": 0.58}, "Y": {"coordination": 4.0, "bond_A": 2.181, "bader_charge_e": 1.95, "born_charge_11_33_e": [3.3, 3.39], "shift_against_N_pm_per_MV_per_cm": 0.36, "shift_against_N_pm_per_percent_of_strain": 2.26}, "N": {"coordination": 3.6, "bond_A": 1.898, "bader_charge_e": -2.4, "born_charge_11_33_e": [-2.68, -2.8]}}, "mean_stress_in_the_plane_GPa": -11.8, "effective_polar_frequency_11_33_per_cm": [624, 563], "ions'_part_of_the_permittivity_33": {"linear": 5.67, "between fields of ±1 MV/cm": 5.67}, "with_the_ions_clamped": {"e33_C_per_m2": -0.66, "C33_GPa": 455}, "ions'_part_of_e33_C_per_m2": {"linear": 1.81, "between strains of ±0.5%": 1.81}}}}, "changes": {"from": "AlN with Y on 16.7% of the cation sites, as a (0001) film at 0% biaxial strain", "the wurtzite phase's static permittivity along c": {"r²SCAN+rVV10": -0.79, "r²SCAN": -0.79, "PBEsol": -0.93, "LDA": -0.88, "methods_agree_on_the_sign": "yes"}, "the wurtzite phase's e33, in C/m²": {"r²SCAN+rVV10": -0.63, "r²SCAN": -0.63, "PBEsol": -0.7, "LDA": -0.71, "methods_agree_on_the_sign": "yes"}, "the wurtzite phase's d33 with its plane clamped, in pm/V": {"r²SCAN+rVV10": -2.87, "r²SCAN": -2.82, "PBEsol": -3.5, "LDA": -3.43, "methods_agree_on_the_sign": "yes"}, "the wurtzite phase's thickness coupling kt², in %": {"r²SCAN+rVV10": -6.0, "r²SCAN": -5.7, "PBEsol": -7.0, "LDA": -7.3, "methods_agree_on_the_sign": "yes"}, "the wurtzite phase's C33, in GPa": {"r²SCAN+rVV10": 61, "r²SCAN": 60, "PBEsol": 63, "LDA": 65, "methods_agree_on_the_sign": "yes"}}, "r²SCAN+rVV10_structure_of_the_wurtzite_phase": {"cell_A": [[9.382, 0.0, 0.0], [0.0, 10.833, 0.0], [0.0, 0.0, 10.391]], "fractional_positions": {"Al": "0.0024 0.0003 0.9972; 0.1616 0.2476 0.9962; 0.9964 0.1619 0.2435; 0.1623 0.4089 0.2432; 0.9926 0.9993 0.4979; 0.1523 0.2517 0.4931; 0.9960 0.1655 0.7476; 0.1622 0.4079 0.7530; 0.0078 0.5042 0.9930; 0.1584 0.7549 0.0047; 0.0035 0.6757 0.2454; 0.1591 0.9268 0.2452; 0.9945 0.5014 0.5085; 0.1532 0.7570 0.4990; 0.9952 0.6684 0.7490; 0.1540 0.9202 0.7540; 0.3284 0.9993 0.9979; 0.4984 0.2521 0.0068; 0.3286 0.1754 0.2423; 0.5115 0.4022 0.2450; 0.5073 0.2459 0.4893; 0.3270 0.1583 0.7517; 0.3289 0.4907 0.0163; 0.4991 0.7520 0.9985; 0.5016 0.9276 0.2541; 0.5073 0.7539 0.5131; 0.5008 0.9191 0.7519; 0.8321 0.2543 0.9895; 0.6715 0.1611 0.2561; 0.6745 0.9955 0.4982; 0.8327 0.2479 0.5079; 0.6668 0.1600 0.7392; 0.8410 0.4186 0.7503; 0.6682 0.5027 0.0005; 0.8428 0.7503 0.9928; 0.8427 0.9192 0.2543; 0.6752 0.4996 0.5145; 0.8352 0.7483 0.5093; 0.6744 0.6719 0.7519; 0.8391 0.9149 0.7449", "Y": "0.3314 0.0082 0.4986; 0.5094 0.3947 0.7598; 0.3290 0.6719 0.2397; 0.3311 0.4873 0.4833; 0.3241 0.6705 0.7570; 0.6697 0.0047 0.0020; 0.8481 0.4123 0.2568; 0.6703 0.6777 0.2562", "N": "0.9975 0.0042 0.1813; 0.1567 0.2467 0.1794; 0.9920 0.1630 0.4329; 0.1270 0.4075 0.4211; 0.9968 0.0051 0.6824; 0.1621 0.2442 0.6835; 0.9972 0.1655 0.9318; 0.1674 0.4118 0.9378; 0.0279 0.5181 0.1726; 0.1472 0.7713 0.1811; 0.9945 0.6630 0.4343; 0.1434 0.9142 0.4251; 0.0062 0.5014 0.6929; 0.1384 0.7651 0.6792; 0.0054 0.6664 0.9306; 0.1645 0.9175 0.9388; 0.3311 0.0073 0.1923; 0.5068 0.2369 0.1874; 0.3276 0.2004 0.4216; 0.5363 0.4061 0.4295; 0.3254 0.9925 0.7092; 0.4929 0.2129 0.6660; 0.3329 0.1688 0.9391; 0.4970 0.4189 0.9670; 0.3372 0.4700 0.2023; 0.5026 0.7805 0.1713; 0.3317 0.6892 0.4614; 0.5192 0.9088 0.4343; 0.3214 0.4828 0.6913; 0.5185 0.7598 0.6918; 0.3277 0.6607 0.9790; 0.4814 0.9097 0.9300; 0.6735 0.9984 0.2133; 0.8297 0.2289 0.1715; 0.6737 0.1619 0.4399; 0.8341 0.4141 0.4693; 0.6716 0.9955 0.6890; 0.8316 0.2501 0.6909; 0.6592 0.1934 0.9178; 0.8385 0.4218 0.9391; 0.6591 0.4943 0.1778; 0.8537 0.7641 0.1741; 0.6684 0.6638 0.4673; 0.8354 0.9098 0.4405; 0.6840 0.5090 0.6955; 0.8362 0.7513 0.6905; 0.6688 0.6699 0.9402; 0.8541 0.9094 0.9247"}}, "run_times": ["one phase's search with PET-MAD, and its r²SCAN+rVV10 relaxations in our DFT code (96 atoms): 133 s on 4 vCPUs (AMD EPYC).", "one phase's search with PET-MAD, and its r²SCAN+rVV10 relaxations in our DFT code (96 atoms): 184 s on 8 vCPUs (AMD EPYC).", "one phase's r²SCAN+rVV10 relaxations in our DFT code as a clamped film, with starts and steps from PET-MAD (96 atoms): 153 s on 8 vCPUs (Intel Xeon).", "r²SCAN+rVV10 relaxations and responses to fields and strains, for 1 phase, in our DFT code (96 atoms): 1,305 s on 16 vCPUs (AMD EPYC 9755).", "the phases relaxed again in r²SCAN, in our DFT code, with steps from PET-MAD (96 atoms): 82 s on 8 vCPUs (Intel Xeon).", "r²SCAN relaxations and responses to fields and strains, for 1 phase, in our DFT code (96 atoms): 513 s on 16 vCPUs (AMD EPYC).", "the phases relaxed again in PBEsol, in our DFT code, with steps from PET-MAD (96 atoms): 70 s on 8 vCPUs (AMD EPYC).", "PBEsol relaxations and responses to fields and strains, for 1 phase, in our DFT code (96 atoms): 321 s on 16 vCPUs (AMD EPYC).", "the phases relaxed again in LDA, in our DFT code, with steps from PET-MAD (96 atoms): 80 s on 8 vCPUs (Intel Xeon).", "LDA relaxations and responses to fields and strains, for 1 phase, in our DFT code (96 atoms): 326 s on 16 vCPUs (Intel Xeon 6975P-C).", "HSE06 single points in our DFT code, with a search for lower electronic states (96 atoms): 224 s on 16 vCPUs (Intel Xeon)."]}